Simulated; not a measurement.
{"formula": "Ti5Ga6", "space_group": "Immm", "property": "orbital make-up of the electronic states", "method": {"name": "r²SCAN, with Löwdin's projections of the states", "program": "our DFT code", "known_error": "In our tests on 61 crystals, our DFT code and VASP agreed within 0.05 eV on a centre and 1 point on a share nine times in ten, but another choice of orbitals often changes a share by 10 to 60% of itself, and typically moves a centre by 0.1 eV, or by 0.3 for an early metal's d and 0.7 for a metal's p."}, "notes": ["Our DFT code projects the states on free atoms' orbitals, made orthogonal by Löwdin's method, and our own script averages over energy, so counts and shares are approximate.", "A shell's centre is the mean energy of the middle 80% of its filled states, over all its element's atoms, and its marks are the means around their 10% and 90% points. Its count includes its share of the bonds, so a formally empty shell has one too.", "Energies are from the Fermi level, and states are counted down to −17 eV. A shell may have gaps between its marks, so its centre is a mean and needn't be a level. Weight in a distant band can pull a mark far out, and the centre too.", "Densities of states are of both spins, and are converged to about 5%, except beside narrow peaks and in dips. Those at the Fermi level are averaged over about 0.1 eV, so beside a steep edge they take in its tail.", "The rest of the states lies in shells that aren't named, such as most elements' outer s, or in no orbital, as between the atoms. Most metals' empty p shells aren't projected on, so their neighbours' counts and shares take in part of that weight."], "caution": "The crystal's structure or ground state is in some doubt; see the notes after the results.", "values": {"filled_shells": {"Ti 3d": {"electrons_per_atom": 3.0, "centre_eV": -1.54, "lower_mark_eV": -4.7, "upper_mark_eV": -0.3}, "Ga 4s": {"electrons_per_atom": 1.1, "centre_eV": -6.92, "lower_mark_eV": -9.5, "upper_mark_eV": -3.4}, "Ga 4p": {"electrons_per_atom": 2.3, "centre_eV": -3.28, "lower_mark_eV": -7.6, "upper_mark_eV": -1.0}}, "states_at_the_fermi_level_per_eV_per_atom": 0.5, "mean_states_per_eV_per_atom_in_ranges_from_the_fermi_level": {"−1.5 to 0 eV": 0.7, "−0.3 to 0 eV": 0.55, "0 to 0.3 eV": 0.5, "0 to 1.5 eV": 0.75}, "shares_at_the_fermi_level_percent": {"Ti 3d": 77, "Ga 4p": 17, "Ga 4s": 2, "the rest": 5}, "states_at_the_fermi_level_per_eV_per_atom_of_its_element": {"Ti 3d": 0.85, "Ga 4s": 0.016, "Ga 4p": 0.15}}, "structure": {"cell": {"a": 4.34, "b": 6.475, "c": 12.53}, "sites": [["Ti", "2a", 0, 0, 0], ["Ti", "4i", 0, 0, 0.2947], ["Ti", "4j", 0.5, 0, 0.1483], ["Ga", "4h", 0, 0.1953, 0.5], ["Ga", "8l", 0, 0.2907, 0.1461]], "relaxed_in": "r²SCAN", "starting_structure": "a calculated one from the Alexandria database"}, "ground_state": {"method": "r²SCAN", "program": "our DFT code", "energy_above_hull_meV_per_atom": 96, "magnetic_order": "antiferromagnetic"}, "notes_on_the_results": {"notes": ["Within 1.5 eV of the Fermi level the density of states, per eV and atom and averaged over about 0.1 eV, is highest (1.00) at +1.25 eV. Within 1.5 eV of the Fermi level it is lowest (0.49) at −0.05 eV.", "The remaining notes are on the crystal's structure and ground state.", "DFT often gives a metal weak moments that the real one lacks, so this one's may not be real."]}, "run_times": {"this_property": ["Our DFT code, r²SCAN single point with density of states (22 atoms, 144 k-points, 900-point k-mesh for the density of states, spin-polarised): 1.8 min on 16 vCPUs (Intel Xeon)."]}}